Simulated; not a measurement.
{"formula": "Ba2NCl", "space_group": "R-3m", "property": "Seebeck coefficient against doping and temperature", "of": {"carriers": "holes"}, "method": {"name": "Boltzmann equation at a constant relaxation time, on r²SCAN's bands with spin–orbit coupling and without rVV10", "program": "The DFT code and BoltzTraP2 26.3.1", "known_error": "In our only tests with gaps over 1 eV in r²SCAN, on three oxides and TiCoSb, whose gaps reach 2.2 eV, it fell short of all 14 measured coefficients, typically by a third."}, "notes": ["BoltzTraP2 interpolated the bands from 216 k-points that symmetry leaves distinct, and misses further points near the edges by about 1 meV.", "Each mass is that of one parabolic band with as many holes and the same conductivity or Seebeck coefficient. Those are of the holes alone, and count the undoped crystal's own among them.", "The values without an axis are for grains of all orientations side by side.", "While one sign of carrier conducts, the coefficient depends on how the relaxation time changes with energy, and not on its length. The second set of values has scattering in proportion to the density of states, which in doped crystals missed measurements by more, nearly always falling short, and sometimes had the wrong sign.", "Doping only moves the Fermi level in the static crystal's bands, which is crude at 10²¹ per cm³. Phonon drag and polarons are left out, and whether the crystal can be so doped or so heated isn't calculated.", "The remaining notes are on the crystal's structure and ground state.", "The gap in r²SCAN+rVV10 is typically 20 to 30% too narrow, by our tests."], "caution": "Some of these results are doubtful; see the notes after them.", "values": {"net_doping_per_cm3": [1e+18, 1e+19, 1e+20, 1e+21], "seebeck_coefficient_microvolt_per_K": {"300 K": [700, 501, 306, 129], "600 K": [780, 582, 384, 191], "900 K": [267, 616, 428, 232]}, "seebeck_coefficient_with_scattering_by_density_of_states_microvolt_per_K": {"300 K": [636, 438, 243, 73], "600 K": [729, 531, 334, 148], "900 K": [-516, 515, 388, 197]}, "seebeck_coefficient_by_axis_microvolt_per_K": {"a": {"300 K": [706, 507, 312, 136], "600 K": [788, 590, 392, 200], "900 K": [338, 626, 436, 240]}, "c": {"300 K": [680, 482, 285, 101], "600 K": [744, 546, 348, 150], "900 K": [-21, 564, 383, 184]}}, "conductivity_over_relaxation_time_1e18_per_ohm_m_s": {"300 K": [0.013, 0.13, 1.3, 11], "600 K": [0.0093, 0.092, 0.92, 8.3], "900 K": [0.011, 0.071, 0.7, 6.5]}, "conductivity_over_relaxation_time_by_axis_1e18_per_ohm_m_s": {"a": {"300 K": [0.015, 0.15, 1.5, 13], "600 K": [0.011, 0.11, 1.1, 10], "900 K": [0.013, 0.09, 0.89, 8.4]}, "c": {"300 K": [0.0092, 0.091, 0.89, 6.9], "600 K": [0.0052, 0.052, 0.51, 4.2], "900 K": [0.0067, 0.033, 0.32, 2.8]}}, "undoped_seebeck_coefficient_microvolt_per_K": {"600 K": -727, "900 K": -558}, "undoped_seebeck_coefficient_with_scattering_by_density_of_states_microvolt_per_K": {"600 K": -1017, "900 K": -703}, "undoped_seebeck_coefficient_by_axis_microvolt_per_K": {"a": {"600 K": -674, "900 K": -520}, "c": {"600 K": -859, "900 K": -656}}, "undoped_conductivity_over_relaxation_time_1e18_per_ohm_m_s": {"600 K": 0.00018, "900 K": 0.015}, "undoped_conductivity_over_relaxation_time_by_axis_1e18_per_ohm_m_s": {"a": {"600 K": 0.00019, "900 K": 0.017}, "c": {"600 K": 0.00015, "900 K": 0.013}}, "undoped_carriers_of_each_sign_per_cm3": {"600 K": 3100000000000000.0, "900 K": 2.9e+17}, "fermi_level_below_the_valence_band_top_eV": {"300 K": [-0.15, -0.09, -0.03, 0.05], "600 K": [-0.36, -0.24, -0.12, 0.01], "900 K": [-0.59, -0.41, -0.23, -0.05]}, "conductivity_mass_in_electron_masses": {"300 K": [2.1, 2.1, 2.2, 2.5], "600 K": [3.0, 3.0, 3.1, 3.4], "900 K": [4.0, 4.0, 4.0, 4.3]}, "seebeck_mass_in_electron_masses": {"300 K": [4.9, 4.9, 4.9, 4.9], "600 K": [4.6, 4.6, 4.6, 4.5], "900 K": [4.3, 4.3, 4.3, 4.2]}, "highest_power_factor_over_relaxation_time_1e10_W_per_m_K2_s": {"300 K": 19, "600 K": 30, "900 K": 35}, "doping_at_that_power_factor_per_cm3": {"300 K": 7e+20, "600 K": 1e+21, "900 K": 1e+21}, "seebeck_coefficient_at_that_power_factor_microvolt_per_K": {"300 K": 158, "600 K": 191, "900 K": 232}, "gap_of_these_bands_eV": 1.2}, "structure": {"cell": {"a": 4.075, "c": 22.747}, "sites": [["Ba", "6c", 0, 0, 0.2686], ["N", "3a", 0, 0, 0], ["Cl", "3b", 0, 0, 0.5]], "relaxed_in": "r²SCAN+rVV10", "starting_structure": "a calculated one from the Materials Project"}, "ground_state": {"method": "r²SCAN+rVV10", "program": "dft", "energy_above_hull_meV_per_atom": 0, "magnetic_order": "none"}, "notes_on_the_results": {"notes": ["The undoped crystal's own electrons and holes change the coefficient by 10 μV/K or more up to 10¹⁸ per cm³ at 900 K, and the second set's often at heavier doping and lower temperature too. Those values hang on the gap, and on giving electrons and holes the same relaxation time. r²SCAN usually makes a gap too narrow. HSE06 gives these bands a gap of 1.88 eV.", "The bands have a gap of 1.20 eV, against a gap of 1.21 eV without spin–orbit coupling.", "Within 0.3 eV of their top, the valence bands have maxima at the zone-boundary point k = (0, 0.5, 1) (3 valleys) and at a point near k = (0.37, 0.26, 0.5) (6 valleys, 0.28 eV lower). Here k is in the reciprocal axes of the conventional cell. Valleys with a barrier of under 15 meV between them count as one.", "The undoped values hang on the gap, and the coefficient above all on the assumption that electrons and holes have the same relaxation time. At 600 K they hold only for a perfect crystal, since a real one's defects can outnumber so few carriers. At 600 K the coefficient can be tens of μV/K off, since the sums count no state over 18 kT from the Fermi level. At 300 K the gap is too wide for the sums to give them.", "The highest power factor is sought among the dopings of 10¹⁷ to 10²¹ per cm³ that give the coefficient the carriers' own sign, and leave the Fermi level within 0.5 eV of the gap. At 600 and 900 K it is still rising at one of those limits."]}, "run_times": {"this_property": ["r²SCAN single point, 2 runs (4 atoms): 4 s (100 k-points) and 5 s (392 k-points) on 4 vCPUs (AMD EPYC).", "r²SCAN single point with band energies, 2 runs (4 atoms, 100 k-points): 3 s (bands at 68 k-points) and 4 s (bands at 5 k-points) on 4 vCPUs (AMD EPYC).", "r²SCAN+SOC single point with band energies, 2 runs (4 atoms, 100 k-points): 11 s (bands at 48 k-points) and 15 s (bands at 75 k-points) on 4 vCPUs (Intel Xeon).", "r²SCAN+SOC single point with band energies (4 atoms, 100 k-points, bands at 125 k-points): 12 s on 16 vCPUs (AMD EPYC).", "BoltzTraP2, band interpolation and Boltzmann transport (4 atoms, 4 bands, 216 irreducible k-points): 5 s on 4 vCPUs (AMD EPYC).", "BoltzTraP2, band interpolation and search for valleys (4 atoms, 4 bands, 216 irreducible k-points): 4 s on 4 vCPUs (AMD EPYC).", "Together these used 6.6 vCPU-minutes."]}}